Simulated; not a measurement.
{"formula": "VFeAu", "space_group": "I4mm", "property": "Mössbauer parameters", "of": {"nucleus": "197Au"}, "method": {"name": "r²SCAN", "program": "dft", "known_error": "Those of linear gold(I) were 11 to 38% too small, and those of square-planar gold(III) up to 1.9 mm/s off, most of all where the measured one is near zero. These runs use the DFT code's usual PAW data, as the ground state did."}, "notes": ["The hyperfine field rests on the calculated magnetic order, leaves out its orbital and dipolar parts, which can be as large, and isn't given as a value. It has hardly been tested at this nucleus, and may be several times off.", "Spin–orbit coupling is left out, which can move the gradients at and beside Au. In our tests it moved some heavy elements' by next to nothing, and Bi's in Bi₂Se₃ by over half.", "The gradients are those of the magnetic state, whose order, uneven filling of the orbitals or slight distortion can give a site a gradient or an asymmetry that the structure's symmetry forbids.", "The line was fitted to shifts from −1.47 to +2.45 mm/s, so one outside that range may be further off.", "The remaining notes are on the crystal's structure and ground state.", "r²SCAN puts the magnetic metals Cr, Fe and Co too low in energy beside many of their compounds, so one that has been made can seem unstable, most of all where that element is among its competing phases.", "r²SCAN can give a metal moments that are too large, or that the real one lacks, and can choose the wrong order.", "r²SCAN's large moments on V made several metals' volumes over 5% too large in our tests."], "values": {"sites": {"Au": {"isomer_shift_mm_per_s": null, "quadrupole_splitting_mm_per_s": -1.89, "Vzz_1e21_V_per_m2": -17.8, "asymmetry": 0, "Vzz_axis": "along c (along its bonds to Fe and V)", "contact_hyperfine_field_T": null}}}, "structure": {"cell": {"a": 3.165, "c": 8.741}, "sites": [["V", "2a", 0, 0, 0], ["Fe", "2a", 0, 0, 0.3633], ["Au", "2a", 0, 0, 0.6836]], "relaxed_in": "r²SCAN", "starting_structure": "a calculated one from the Alexandria database"}, "ground_state": {"method": "r²SCAN", "program": "dft", "energy_above_hull_meV_per_atom": 88, "magnetic_order": "ferrimagnetic"}, "notes_on_the_results": {"notes": ["The parameters are for atoms at rest. Velocities are for the γ ray of 77.3 keV. The splitting has the sign of eQVzz, for the ground level's tabulated quadrupole moment Q of +547 mb (Stone, IAEA, INDC(NDS)-0833, 2021).", "At Au the isomer shift comes out as +4.08 mm/s.", "At Au the calculation gives a contact hyperfine field of +42.8 T, counted as positive along the crystal's net spin moment.", "By Löwdin's projections in the DFT code, Au's d orbitals hold 9.61 electrons, and dxy + dx²−y² − (dxz + dyz)/2 − dz² is +0.06, with z along the axis of Vzz. These counts move charge from anions to cations, so they compare only between sites with like neighbours, and to about 0.03 electron. A positive imbalance makes Vzz more positive, but uneven p orbitals, which aren't counted, often outweigh it.", "The isomer shift is against a source in Pt, from the density at the nucleus by a straight line that is fitted to the measured shifts of 12 sites. It misses those by nearly a fifth of their range, so the shift isn't given as a value."]}, "run_times": {"this_property": ["r²SCAN single point with electric field gradients (3 atoms, 23,328 k-points, spin-polarised): 53 s on 16 vCPUs (Intel Xeon).", "r²SCAN single point with electric field gradients on a coarser k-mesh as a check (3 atoms, 9,000 k-points, spin-polarised): 3.2 min on 4 vCPUs (Intel Xeon).", "r²SCAN single point (3 atoms, 5,400 k-points, spin-polarised): 74 s on 4 vCPUs (Intel Xeon).", "Together these used 32 vCPU-minutes."]}}